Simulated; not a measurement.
{"material": "HfSi on GaAs(110)", "family": "semiconductors under one contact", "design": {"semiconductor": "GaAs", "face": "(110)", "contact": "HfSi"}, "name": "HfSi on GaAs(110)", "semiconductor": "GaAs", "semiconductor_face": "(110)", "contact": "HfSi", "contact_structure": "FeB type", "contact_space_group": "Pnma", "spin": "none, so any magnetic order is left out", "terminating_element": null, "segregated_element": null, "method": "Periodic cells of alternating semiconductor and contact, each with two interfaces and its own orientation of the contact, which takes the strain. The learned potential PET-MAD chose each cell's endings and arrangement. Our DFT code then relaxed all but the semiconductor's middle in r²SCAN (PAW, 480 eV). A barrier joins r²SCAN's Fermi level to the bulk's HSE06 band edges through the electrostatic potential in that middle, with spin–orbit coupling in the valence edge. It and the interface energy are means of the cell's two interfaces. The interface energy is against the bulk semiconductor and the strained contact, whose strain energy is the learned potential's, at the chemical potentials given, which are in the middle of any range that is left free, and against the pure element for any added atoms. That with no reservoir has each cell at the potentials that favour it least, of those that the two crystals allow. A relaxation has settled once its forces are under 0.12 eV/Å and the next step promises under 0.03 eV, or once they are under 0.35 eV/Å and two steps have gained under 0.03 eV.", "check_against_measurements": {"summary": "The calculated electron barriers were compared with 84 published values, for cleanly laid metals and a few silicides on 16 semiconductors, and their difference between two semiconductors under one contact was 0.42 eV off (root mean square), or 0.38 eV without two partly finished cases. Diamond, SiC, GaN and ZnO were then set aside, as their barriers had been 0.6 to 1.2 eV off in separate checks of changing the contact, and on the other eleven it was 0.30 eV off, against 0.58 eV for predicting none, with barriers that were 0.16 eV too low on average, and nearly 0.4 eV on ZnS, ZnTe and CdTe. The difference between two contacts on one III–V crystal was worse than predicting none, and so was that between two nitrides or other such compounds on Si or Ge. On Ge, counting a later comparison, six of the seven contacts that were calculated under 0.35 eV measure 0.49 to 0.60. The ordered alloys, InAs, GaSb, AlSb, AlP, BP, BAs, BeTe, CdSe, the polar faces of CdS, compound contacts on any of these but Si and Ge, hole barriers, interface energies and the effect of changing the face are unchecked.", "properties": {"electron barrier": {"bar": "missed, with an error in a change of 0.42 eV, against a bar of 0.40 and 1.50 for predicting no change, once two partly finished cases are counted", "least_change_taken_as_resolved": "0.45 eV"}}, "failed": {"a barrier's change between two contacts on one III–V crystal": "an error in a change of 0.22 eV, against a bar of 0.40 and 0.17 for predicting no change", "a barrier's change between two nitrides or other such compounds on Si or Ge": "an error in a change of 0.36 eV, against a bar of 0.40 and 0.26 for predicting no change"}}, "notes": ["with one cell, the barrier is that of the arrangement found, and another search could give a different one", "arsenic's chemical potential is against its layers as r²SCAN relaxed them, which lie much further apart than in grey arsenic", "every interface is clean and at 0 K; the search lets the outer 3 to 4 Å of each crystal mix, which for a reactive metal can take up most or all of the contact, as that may be only 11 Å thick", "the search is short and can miss the lowest arrangement, and the barriers have no image lowering or band bending", "the k-mesh is shifted to leave out the zone's centre, so states at a band's very edge aren't sampled; a negative barrier means that the Fermi level lies in the band, and its size is rough", "VASP supplied the band edges' small steps from the k-mesh to the true extrema, and the spin–orbit shift"], "caution": "Some of these results are doubtful; see the notes after them.", "electron_barrier_eV": 0.36, "hole_barrier_eV": 0.87, "hse06_band_gap_eV": 1.23, "interface_energy_J_per_m2": 1.19, "interface_energy_with_no_reservoir_J_per_m2": 1.65, "values_are": "means over the cells", "cells_without_a_result": 0, "barrier_standard_error_eV": 0.14, "barrier_standard_error_is": "from the 0.14 eV by which such a contact's cells usually scatter", "chemical_potentials_against_the_elements_eV": {"Ga": -0.45, "As": -0.45, "Hf": -0.86, "Si": -0.86}, "cells": [{"contact_face": "(010)", "contact_strains_percent": [1.2, -6.0], "area_angstrom2": 68.2, "formula": "As39Ga36Hf29Si26", "electron_barrier_eV": 0.36, "hole_barrier_eV": 0.87, "interface_energy_J_per_m2": 1.19, "k_mesh": [4, 4, 1], "largest_force_eV_per_angstrom": 0.064, "relaxation_settled": true, "thickest_mixed_layer_angstrom": 0.8, "contact_atoms": 55, "contact_atoms_over_3.6_angstrom_from_the_semiconductors": 35, "structure_from_the_learned_potential": {"lattice_angstrom": [[4.01, 5.671, 0.0], [-8.019, 5.671, 0.0], [1.778, -3.724, 38.497]], "species": ["Si", "Hf", "Si", "Hf", "Si", "Hf", "Si", "Hf", "Si", "Hf", "Hf", "Hf", "Si", "Hf", "Si", "Si", "Hf", "As", "Ga", "Ga", "Ga", "As", "As", "As", "As", "As", "Ga", "Ga", "Ga", "Ga", "Ga", "Ga", "As", "As", "As", "Ga", "As", "Ga", "As", "Ga", "As", "Ga", "As", "Ga", "As", "Ga", "As", "Ga", "As", "Ga", "As", "Ga", "As", "Ga", "As", "Ga", "As", "Ga", "As", "Ga", "As", "Ga", "As", "Ga", "As", "Ga", "As", "Ga", "As", "Ga", "As", "Ga", "As", "Ga", "As", "Ga", "As", "As", "As", "As", "Ga", "Ga", "Ga", "Ga", "Ga", "As", "Ga", "As", "As", "As", "Si", "As", "Hf", "As", "Hf", "Hf", "Hf", "Si", "Si", "Hf", "Si", "Hf", "Si", "Si", "Hf", "Hf", "Hf", "Hf", "Si", "Si", "Hf", "Hf", "Si", "Si", "Hf", "Hf", "Hf", "Hf", "Si", "Si", "Si", "Si", "Hf", "Hf", "Si", "Si", "Hf", "Hf", "Si", "Si"], "cartesian_positions_angstrom": [[2.101, 5.523, -16.364], [-1.571, 2.612, -16.352], [-3.058, 4.864, -16.34], [-4.548, 8.973, -16.34], [-1.889, 8.359, -16.309], [-0.529, 6.153, -16.309], [0.96, 2.05, -16.31], [-5.595, 5.449, -16.286], [-1.628, 4.533, -14.498], [0.933, 4.052, -14.492], [-0.124, 0.395, -14.483], [-3.095, 6.748, -14.452], [-2.782, 9.469, -14.427], [-4.105, 3.297, -14.32], [-5.659, 7.45, -14.311], [1.336, 6.73, -14.318], [-5.657, 5.511, -12.576], [-3.096, 4.99, -12.319], [-2.036, 2.526, -12.275], [-1.992, 8.299, -12.24], [-5.919, 8.558, -12.023], [-0.063, 4.128, -12.027], [-4.057, 10.166, -12.048], [-6.001, 7.028, -10.085], [1.897, 7.111, -10.043], [-1.974, 7.172, -10.015], [-0.051, 5.642, -10.038], [-3.896, 5.68, -9.991], [-4.13, 11.4, -9.956], [-2.021, 2.82, -8.013], [-1.976, 8.514, -8.003], [-5.998, 8.526, -8.0], [-0.014, 4.224, -8.04], [-3.997, 4.258, -8.019], [-3.987, 9.927, -8.02], [-4.01, 5.671, -6.015], [-2.005, 7.088, -6.015], [0.0, 0.0, -6.015], [-6.015, 7.088, -6.015], [0.0, 5.671, -6.015], [-2.005, 1.418, -6.015], [-2.005, 8.506, -4.01], [-4.01, 4.253, -4.01], [2.005, 2.835, -4.01], [-4.01, 9.924, -4.01], [-2.005, 2.835, -4.01], [0.0, 4.253, -4.01], [-4.01, 5.671, -2.005], [-2.005, 7.088, -2.005], [0.0, 0.0, -2.005], [-6.015, 7.088, -2.005], [0.0, 5.671, -2.005], [-2.005, 1.418, -2.005], [-2.005, 8.506, 0.0], [-4.01, 4.253, 0.0], [2.005, 2.835, 0.0], [-4.01, 9.924, 0.0], [-2.005, 2.835, 0.0], [0.0, 4.253, 0.0], [-4.01, 5.671, 2.005], [-2.005, 7.088, 2.005], [0.0, 0.0, 2.005], [-6.015, 7.088, 2.005], [0.0, 5.671, 2.005], [-2.005, 1.418, 2.005], [-2.005, 8.506, 4.01], [-4.01, 4.253, 4.01], [2.005, 2.835, 4.01], [-4.01, 9.924, 4.01], [-2.005, 2.835, 4.01], [0.0, 4.253, 4.01], [-4.01, 5.671, 6.015], [-2.005, 7.088, 6.015], [0.0, 0.0, 6.015], [-6.015, 7.088, 6.015], [0.0, 5.671, 6.015], [-2.005, 1.418, 6.015], [-3.999, 9.885, 7.934], [-4.019, 4.287, 8.085], [-0.016, 4.242, 8.07], [-6.01, 8.542, 7.971], [-1.98, 8.502, 8.006], [-2.058, 2.814, 8.055], [-4.04, 11.429, 9.753], [-0.015, 5.804, 9.972], [-5.99, 7.067, 9.976], [-3.852, 5.594, 10.185], [-2.0, 7.231, 10.083], [2.053, 7.182, 10.256], [-3.911, 9.936, 11.765], [1.343, 2.683, 11.851], [-3.852, 3.755, 12.265], [-1.335, 3.033, 12.569], [-0.941, 5.798, 12.564], [1.689, 5.225, 12.655], [-5.381, 5.874, 12.702], [-2.262, 8.121, 12.684], [0.108, 0.852, 12.741], [-4.153, 7.482, 14.449], [-2.806, 5.219, 14.527], [-1.277, 1.19, 14.555], [0.2, 7.396, 14.554], [-0.151, 4.597, 14.572], [-5.272, 3.986, 14.605], [1.264, 2.42, 14.612], [-3.79, 10.245, 14.623], [-1.311, 3.076, 16.456], [-5.297, 5.917, 16.453], [0.175, 0.813, 16.482], [-3.846, 3.63, 16.461], [1.673, 5.221, 16.439], [-2.345, 8.034, 16.462], [-4.948, 8.68, 16.468], [-0.967, 5.84, 16.442], [1.243, 2.423, 18.361], [-2.771, 5.242, 18.362], [-3.801, 10.233, 18.368], [0.204, 7.392, 18.351], [-1.266, 1.167, 18.364], [-5.276, 3.994, 18.359], [-0.141, 4.62, 18.358], [-4.149, 7.447, 18.367], [-1.306, 3.078, 20.27], [-5.316, 5.9, 20.258], [0.17, 0.816, 20.26], [-3.85, 3.623, 20.267], [1.676, 5.222, 20.249], [-2.33, 8.052, 20.253], [-4.972, 8.687, 20.254], [-0.946, 5.852, 20.263]]}, "structure_relaxed_in_r2scan": {"lattice_angstrom": [[4.01, 5.671, 0.0], [-8.019, 5.671, 0.0], [1.752, -3.751, 38.573]], "species": ["Si", "Hf", "Si", "Hf", "Si", "Hf", "Si", "Hf", "Si", "Hf", "Hf", "Hf", "Si", "Hf", "Si", "Si", "Hf", "As", "Ga", "Ga", "Ga", "As", "As", "As", "As", "As", "Ga", "Ga", "Ga", "Ga", "Ga", "Ga", "As", "As", "As", "Ga", "As", "Ga", "As", "Ga", "As", "Ga", "As", "Ga", "As", "Ga", "As", "Ga", "As", "Ga", "As", "Ga", "As", "Ga", "As", "Ga", "As", "Ga", "As", "Ga", "As", "Ga", "As", "Ga", "As", "Ga", "As", "Ga", "As", "Ga", "As", "Ga", "As", "Ga", "As", "Ga", "As", "As", "As", "As", "Ga", "Ga", "Ga", "Ga", "Ga", "As", "Ga", "As", "As", "As", "Si", "As", "Hf", "As", "Hf", "Hf", "Hf", "Si", "Si", "Hf", "Si", "Hf", "Si", "Si", "Hf", "Hf", "Hf", "Hf", "Si", "Si", "Hf", "Hf", "Si", "Si", "Hf", "Hf", "Hf", "Hf", "Si", "Si", "Si", "Si", "Hf", "Hf", "Si", "Si", "Hf", "Hf", "Si", "Si"], "cartesian_positions_angstrom": [[2.11, 5.54, -16.388], [-1.584, 2.618, -16.385], [-3.04, 4.889, -16.357], [-4.538, 8.981, -16.347], [-1.859, 8.358, -16.331], [-0.512, 6.149, -16.338], [0.952, 2.09, -16.322], [-5.586, 5.469, -16.319], [-1.609, 4.527, -14.517], [0.963, 4.069, -14.473], [-0.122, 0.393, -14.498], [-3.061, 6.759, -14.45], [-2.761, 9.496, -14.461], [-4.095, 3.316, -14.315], [-5.626, 7.436, -14.346], [1.324, 6.752, -14.322], [-5.651, 5.522, -12.586], [-3.082, 4.997, -12.334], [-2.126, 2.579, -12.238], [-1.957, 8.303, -12.237], [-5.853, 8.484, -12.062], [-0.014, 4.052, -11.991], [-4.072, 10.19, -12.053], [-6.021, 7.055, -10.048], [1.88, 7.114, -10.032], [-1.995, 7.159, -10.008], [-0.06, 5.62, -10.055], [-3.931, 5.679, -10.012], [-4.129, 11.41, -9.961], [-2.03, 2.828, -8.016], [-1.98, 8.516, -8.005], [-6.009, 8.539, -7.997], [-0.022, 4.239, -8.028], [-4.005, 4.266, -8.012], [-3.995, 9.932, -8.009], [-4.01, 5.671, -6.015], [-2.005, 7.088, -6.015], [0.0, 0.0, -6.015], [-6.015, 7.088, -6.015], [0.0, 5.671, -6.015], [-2.005, 1.418, -6.015], [-2.005, 8.506, -4.01], [-4.01, 4.253, -4.01], [2.005, 2.835, -4.01], [-4.01, 9.924, -4.01], [-2.005, 2.835, -4.01], [0.0, 4.253, -4.01], [-4.01, 5.671, -2.005], [-2.005, 7.088, -2.005], [0.0, 0.0, -2.005], [-6.015, 7.088, -2.005], [0.0, 5.671, -2.005], [-2.005, 1.418, -2.005], [-2.005, 8.506, 0.0], [-4.01, 4.253, 0.0], [2.005, 2.835, 0.0], [-4.01, 9.924, 0.0], [-2.005, 2.835, 0.0], [0.0, 4.253, 0.0], [-4.01, 5.671, 2.005], [-2.005, 7.088, 2.005], [0.0, 0.0, 2.005], [-6.015, 7.088, 2.005], [0.0, 5.671, 2.005], [-2.005, 1.418, 2.005], [-2.005, 8.506, 4.01], [-4.01, 4.253, 4.01], [2.005, 2.835, 4.01], [-4.01, 9.924, 4.01], [-2.005, 2.835, 4.01], [0.0, 4.253, 4.01], [-4.01, 5.671, 6.015], [-2.005, 7.088, 6.015], [0.0, 0.0, 6.015], [-6.015, 7.088, 6.015], [0.0, 5.671, 6.015], [-2.005, 1.418, 6.015], [-4.004, 9.88, 7.924], [-4.025, 4.314, 8.077], [-0.028, 4.251, 8.033], [-6.03, 8.553, 7.962], [-1.972, 8.504, 8.018], [-2.077, 2.841, 8.033], [-4.056, 11.44, 9.742], [0.043, 5.783, 9.965], [-5.995, 7.07, 9.946], [-3.849, 5.61, 10.215], [-1.963, 7.204, 10.066], [2.079, 7.252, 10.219], [-3.886, 9.931, 11.734], [1.326, 2.715, 11.804], [-3.848, 3.699, 12.367], [-1.329, 3.007, 12.583], [-0.972, 5.785, 12.62], [1.662, 5.205, 12.58], [-5.355, 5.865, 12.652], [-2.272, 8.093, 12.679], [0.098, 0.828, 12.722], [-4.14, 7.455, 14.452], [-2.801, 5.184, 14.56], [-1.299, 1.157, 14.554], [0.185, 7.376, 14.55], [-0.132, 4.572, 14.578], [-5.256, 3.983, 14.607], [1.261, 2.382, 14.582], [-3.785, 10.208, 14.593], [-1.288, 3.061, 16.463], [-5.285, 5.889, 16.463], [0.186, 0.773, 16.474], [-3.835, 3.594, 16.486], [1.673, 5.215, 16.436], [-2.335, 8.044, 16.47], [-4.964, 8.662, 16.462], [-0.969, 5.831, 16.482], [1.243, 2.382, 18.374], [-2.775, 5.2, 18.389], [-3.813, 10.209, 18.379], [0.186, 7.373, 18.386], [-1.279, 1.158, 18.386], [-5.283, 3.984, 18.395], [-0.123, 4.593, 18.388], [-4.131, 7.429, 18.377], [-1.282, 3.07, 20.314], [-5.302, 5.892, 20.295], [0.176, 0.784, 20.284], [-3.838, 3.596, 20.324], [1.669, 5.225, 20.294], [-2.344, 8.058, 20.301], [-4.994, 8.675, 20.29], [-0.968, 5.841, 20.306]]}}], "notes_on_the_results": {"notes": ["in cell 1 the two interfaces together are rich in the semiconductor's anions, as the search could choose among a face's endings and add atoms; a real contact with fewer to draw on could have another barrier", "the search could add or remove atoms at the chemical potentials given, as if from a reservoir, and the interface energy includes what that gained; had the two crystals been their only source, with pure elements left over, the same cells would give 1.65 J/m², or less if those elements reacted in turn", "the calculated gap is 0.2 to 0.4 eV narrower than the measured one"]}, "run_times": ["structure search with the learned potential PET-MAD (130 atoms): 777 s on 16 vCPUs (AMD EPYC).", "r²SCAN relaxation in our DFT code (130 atoms): 341 s on 16 vCPUs (AMD EPYC).", "r²SCAN single point in our DFT code (130 atoms): 1,396 s on 16 vCPUs (AMD EPYC)."]}